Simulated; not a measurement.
{"formula": "Nd2Cu(SO4)2(TeO3)2", "space_group": "P-1", "property": "refractive index and optical absorption", "method": {"name": "r²SCAN by independent particles, moved to HSE06's gap, without excitons, local fields, phonons or spin–orbit coupling", "program": "our DFT code", "known_error": "We have no test on magnets or with 4f electrons held in the core, and in our tests on 54 other crystals with direct gaps over 1.2 eV, it missed the refractive index measured below the gap by 3% on average."}, "notes": ["The onsets share the error of HSE06's gap. In our tests on nine magnetic oxides of copper, HSE06's gap was always wider than the measured one, by 1.4 eV on average.", "The remaining notes are on the crystal's structure and ground state.", "Nd is calculated as trivalent, with its 4f electrons held in the core, so their moment and levels are left out. Its PAW file is pslibrary's, regenerated with an added f projector that was set by agreement with VASP.", "The ground state's values with spin–orbit coupling are our DFT code's without it, plus the changes that VASP finds in r²SCAN, since our DFT code can't add it with our PAW files that hold 4f electrons in the core.", "r²SCAN can choose the wrong magnetic order, or give one to a crystal that really has none."], "caution": "Some of these results are doubtful; see the notes after them.", "values": {"refractive_index_at_long_wavelengths": 1.77, "electronic_permittivity": 3.12, "refractive_index_at_589_nm": 1.79, "refractive_index_at_589_nm_by_polarisation": {"at 35° from c": 1.73, "at 59° from b": 1.8, "at 14° from a": 1.82}, "birefringence_at_long_wavelengths": 0.081, "birefringence_at_589_nm": 0.089, "abbe_number": 55, "onset_of_direct_absorption_at_1_per_μm_eV": 4.63, "onset_above_band_gap_eV": 0.26, "onset_of_direct_absorption_at_10_per_μm_eV": 4.68, "direct_absorption_at_589_nm_per_μm": 0, "efficiency_of_an_ideal_solar_cell_0.5_μm_thick_by_direct_absorption_percent": 0.0}, "structure": {"cell": {"a": 5.232, "b": 8.027, "c": 8.329, "alpha": 62.01, "beta": 74.24, "gamma": 85.66}, "sites": [["Nd", "2i", 0.0685, 0.2489, 0.5198], ["Cu", "1a", 0, 0, 0], ["Te", "2i", 0.4912, 0.7333, 0.1467], ["S", "2i", 0.2532, 0.7444, 0.7562], ["O", "2i", 0.1339, 0.7461, 0.9353], ["O", "2i", 0.1488, 0.5838, 0.7466], ["O", "2i", 0.1799, 0.9163, 0.5977], ["O", "2i", 0.2547, 0.9279, 0.1496], ["O", "2i", 0.2649, 0.5641, 0.3815], ["O", "2i", 0.2706, 0.1842, 0.7669], ["O", "2i", 0.4553, 0.2594, 0.2777]], "relaxed_in": "r²SCAN", "starting_structure": "a measured one from the Crystallography Open Database"}, "ground_state": {"method": "r²SCAN", "program": "our DFT code", "energy_above_hull_meV_per_atom": 0, "magnetic_order_without_4f_moments": "antiferromagnetic"}, "notes_on_the_results": {"notes": ["Every transition is moved up by 2.62 eV, which makes the least direct gap 4.39 eV, as in HSE06. The band gap in HSE06 is 4.36 eV, and without phonons nothing is absorbed between the two.", "The transition across r²SCAN's least direct gap is forbidden or nearly so: its Kane energy 2|p|²/m is under 0.01 eV. No transition at that point up to 3.0 eV higher has a mean Kane energy of 1 eV.", "Some polarisation reaches 1 per μm at 4.62 eV, but from 4.74 to 5.41 eV none does, and only at 6.80 eV do they all. The first polarisation lies at 3° from a and the last at 29° from b, 80° apart. In between, the strongest absorption falls back to 0.00 per μm, at 4.84 eV.", "Up to 11 eV, the mean ε₂, smoothed, has peaks of 0.18 at 4.7 eV, 0.70 at 6.8 eV, 3.1 at 8.4 eV and 3.7 at 10.6 eV.", "The shift exceeds the gap that it corrects, so the strength of the absorption near the edge is uncertain. Where that absorption is strong, the index is uncertain too, even at long wavelengths. In a magnet one shift for all transitions is crude, and those within an ion's own shell, which colour many such crystals, are missing. If p, d or f levels of Te form a band edge, spin–orbit coupling mixes them, which can brighten a weak or forbidden transition, though not one that parity forbids, and can shrink the spread between polarisations. The 4f electrons of Nd are held in the core, so every transition from or to them is missing, and the real crystal can absorb light below these onsets.", "A weaker band lies below the main absorption, and the onset at 1 per μm may be either's.", "The remaining notes are on the crystal's structure and ground state.", "Without a U, the gap in r²SCAN of a compound with moments on an open d shell can be several times too narrow."]}, "run_times": {"this_property": ["Our DFT code, HSE06 single point with band energies (42 atoms, 18 k-points, bands at 7 k-points, spin-polarised): 18 min on 32 vCPUs (AMD EPYC).", "Our DFT code, r²SCAN single point with independent-particle optics, 2 runs (42 atoms, 80 k-points, spin-polarised): 3.1 min (1 k-point for the optics, 80 empty bands) and 36 min (146 empty bands) on 16 vCPUs (AMD EPYC).", "Together these used 20 vCPU-hours."]}}